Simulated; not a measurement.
{"formula": "AgBr", "space_group": "Fm-3m", "property": "sound speeds, the Debye temperature, and rough estimates of the thermal conductivity", "method": {"name": "Christoffel's equation for sound, starting from the crystal as relaxed in PBEsol", "program": "dft", "run_in": "PBEsol", "by_quantity": ["Debye temperature, longitudinal speed of sound, transverse speed of sound: PBEsol, from the elastic constants"], "in_general": "The elastic constants, from strained cells in the ground state's own method, give the speeds and the Debye temperature. Cahill's model gives the conductivity of a glass, and Slack's formula a rough one for the crystal, with no scattering calculated and the anharmonicity guessed from Poisson's ratio. In our test on 51 measured crystals, with r²SCAN's elastic constants, Slack's was typically off by a factor of 2.6, either way. The ground state's own program gives the stresses. Our own scripts fit the elastic constants to them, and apply the published formulas."}, "structure": {"cell": {"a": 5.675}, "sites": [["Ag", "4a", 0, 0, 0], ["Br", "4b", 0.5, 0.5, 0.5]], "relaxed_in": "PBEsol", "starting_structure": "a measured one from the Crystallography Open Database"}, "values": {"longitudinal_sound_speed_of_a_polycrystal_in_km/s": 3.12, "shear_sound_speed_of_a_polycrystal_in_km/s": 1.24, "Debye_mean_of_the_sound_speeds_in_km/s": 1.38, "highest_sound_speed_in_any_direction_in_km/s": 3.38, "lowest_sound_speed_in_any_direction_in_km/s": 1.0, "acoustic_impedance_of_a_polycrystal_in_MRayl": 21.3, "Debye_temperature_from_the_elastic_constants_in_K": 144, "least_lattice_thermal_conductivity_at_300_K_by_Cahill's_model_in_W/(m_K)": 0.38, "lattice_thermal_conductivity_at_300_K_by_Slack's_formula_in_W/(m_K)": 0.7}, "notes_on_the_results": {"notes": ["Sound, from the elastic constants by the DFT code's PBEsol: in a polycrystal 3.12 km/s lengthwise and 1.24 in shear, from a bulk modulus of 52.3 GPa, a shear modulus of 10.5 GPa and a density of 6.82 g/cm³. Its acoustic impedance is 21.3 MRayl.", "The three waves' speeds in km/s are 3.38, 1.00 and 1.00 along a. Over all directions they range from 1.00 to 3.38.", "Debye temperature: 144 K, from a mean speed of 1.38 km/s, which is over the single crystal's directions and weights the slowest waves most.", "Cahill's model gives 0.38 W/(m K) at 300 K for the conductivity that its lattice would have as a glass, which is roughly the least that it could have.", "Slack's formula gives 0.67 W/(m K) at 300 K, for 2 atoms in the primitive cell and a Grüneisen parameter of 2.70, which is only guessed from Poisson's ratio, 0.41. No scattering of phonons was calculated."]}, "run_times": {"this_calculation": ["PBEsol relaxation in a fixed cell for the elastic constants, 2 runs (2 atoms, 10×10×10 k-mesh, 1 step): 2 to 3 s each on 4 vCPUs (Intel Xeon)."]}}